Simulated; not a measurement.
{"formula": "HgZnSe2", "space_group": "Pna2_1", "property": "point defect", "of": {"defect": "interstitial Se"}, "method": {"name": "r²SCAN+rVV10 supercell at one k-point, searched from several starting structures in PBEsol, corrected for its size, and set against HSE06's band edges", "program": "VASP 6.6.1, with our DFT code for the band edges and the permittivity, and pydefect 0.10.1 for the correction", "known_error": "This sort of defect wasn't checked systematically, but donors' levels deeper than 0.1 eV were 0.4 eV from measured ones on average, and anion vacancies' 0.6 eV; formation energies were 0.5 eV off for Schottky and Frenkel pairs, nearly all in halides, and a like calculation of neutral oxygen vacancies was 0.8 eV off."}, "notes": ["Charges from +2 to −2 were calculated, in a supercell of 48 atoms whose images lie 9.9 Å apart. There, at one mean-value k-point, away from Γ, VASP relaxed 16 defect structures with PBEsol, and then, with r²SCAN+rVV10, the best at each charge that the defect held. A relaxation stops, often at its first step in the second functional, once it is predicted to gain under 4 meV more in the first or 8 meV in the second, and that gain is counted. One that runs out of steps may have up to 50 meV left. The size correction (after Kumagai and Oba) uses a static permittivity of 13.9 to 15.2 by axis.", "The remaining notes are on the crystal's structure and ground state.", "Without spin–orbit coupling, a narrow gap in r²SCAN+rVV10 of a compound of Sb, Te, Hg or Tl can be too wide as well as too narrow."], "caution": "Some of these results are doubtful; see the notes after them.", "values": {"host_band_gap_eV": 1.07, "stable_charges": [2, 1, 0], "transition_levels": [{"charges": "+2/+1", "above_valence_band_eV": 0.17, "below_conduction_band_eV": 0.9}, {"charges": "+1/0", "above_valence_band_eV": 0.34, "below_conduction_band_eV": 0.73}], "formation_energy_with_fermi_level_at_valence_band_top_eV": {"+2": 1.01, "+1": 1.19, "0": 1.53}, "formation_energy_with_fermi_level_in_mid_gap_eV": 1.53, "growth_for_these_energies": {"favours_the_defect": "most", "chemical_potentials_from_elements_at_0_K_eV": {"Se": 0.0}, "in_equilibrium_with": ["the phases into which the crystal would decompose, in its place", "elemental Se"]}, "opposite_growth": {"chemical_potentials_from_elements_at_0_K_eV": {"Se": -0.51}, "in_equilibrium_with": ["the phases into which the crystal would decompose, in its place", "elemental Hg", "solid HgSe from the Materials Project"], "adds_to_formation_energy_eV": 0.51}, "unpaired_electrons": {"+2": 0, "+1": 1, "0": 0}, "capture_of_a_carrier": {"charge_before": 1, "captures": "electron", "zero_phonon_line_eV": 0.73, "relaxation_energy_eV": 0.34, "mean_phonon_energy_meV": 16, "huang_rhys_factor": 21.4, "classical_barrier_to_nonradiative_capture_eV": 0.11, "emission_peak_if_radiative_eV": 0.39, "emission_width_at_300_K_eV": 0.32}}, "structure": {"cell": {"a": 7.162, "b": 8.323, "c": 6.83}, "sites": [["Hg", "4a", 0.0875, 0.1241, 0], ["Zn", "4a", 0.0788, 0.6255, 0.0027], ["Se", "4a", 0.0678, 0.6113, 0.6452], ["Se", "4a", 0.0963, 0.1387, 0.6113]], "relaxed_in": "r²SCAN+rVV10", "starting_structure": "a calculated one from the Alexandria database"}, "ground_state": {"method": "r²SCAN+rVV10", "program": "our DFT code", "energy_above_hull_meV_per_atom": 20, "magnetic_order": "none"}, "notes_on_the_results": {"notes": ["Aligned by the mean electrostatic potential, HSE06's valence-band top lies 0.28 eV below r²SCAN+rVV10's, and its conduction-band bottom 0.28 eV above r²SCAN+rVV10's, whose gap is 0.51 eV with the supercell's settings. These values leave out spin–orbit coupling, which narrows the ground state's gap by 0.10 eV. Unless it is said below, a deep level stays put while those edges move, so its depth changes by that edge's shift.", "At a charge of 0, it has 1 Se at 2.37 Å and 2 Zn at 2.38 to 2.45 Å, and one Se atom has moved 1.4 Å away from it. At a charge of +1, with one unpaired electron and 67% of the atoms' spin on two Se, it has 1 Se at 2.34 Å and 2 Zn at 2.42 to 2.64 Å, and one Se atom has moved 1.4 Å away from it. At a charge of +2, it has 3 Se at 2.40 to 2.74 Å and 1 Hg at 2.72 Å, and one Hg atom has moved 0.8 Å away from it.", "These energies put the crystal 20 meV per atom above its competing phases of other formulas, which is within the functional's error, so it is taken as level with them, which narrows the chemical potentials' range or fixes them.", "At a charge of +1 the defect can capture an electron from the conduction-band bottom, which frees 0.73 eV. The atoms then move, by 7.6 amu^½ Å in mass-weighted distance, and give 0.34 eV to phonons, so the emission peaks at 0.39 eV. Of that relaxation, 0.08 eV is the correction for the cell's size, mostly for the ions' polarisation beyond it. The motion and its forces are only those within the cell. By the forces that set off that motion, the phonons' mean energy is 16 meV, and so the Huang–Rhys factor is 21. That makes the band 0.17 eV wide at half its height in the cold, and 0.32 eV at 300 K. The two states' parabolas cross 0.11 eV up, which is the classical barrier to capture without light. Any error in HSE06's gap passes into these energies. Stiff modes rule the phonons' mean energy, so the Huang–Rhys factor is a lower bound. In our tests in GaN, this method's emission peaks were 0.15 to 0.9 eV too low.", "That near the valence-band top, and at so high a charge, (+2/+1) may not lie in the gap at all, given the error of the correction for the cell's size.", "With the Fermi level at the valence-band top, the formation energy is 3.70 eV at a charge of −1 and 5.20 eV at −2. By these runs those charges are never stable, and in a larger cell the defect may not keep them.", "The level (+2/+1) lies inside r²SCAN's own valence band, and would leave the gap if it moved with that edge to HSE06's. The charge +1 is stable by only 0.08 eV, which is within this method's error, so it may not be stable at all. Each charge's spin was chosen at a k-point that splits degenerate levels, and in PBEsol unless another came close there, so a higher one may be the true one. Only its likeliest places were calculated, so a lower one may have been missed. Only the nearest neighbours are listed, so longer bonds may be left out.", "Another form of this crystal is 3 meV per atom lower, so this one may be unstable to a distortion that this supercell can't hold."]}, "run_times": {"this_property": ["Our DFT code, r²SCAN single point, 2 runs (16 atoms): 31 s (36 k-points) and 46 s (96 k-points) on 4 vCPUs (AMD EPYC).", "Our DFT code, r²SCAN single point with band energies (16 atoms, 72 k-points, bands at 93 k-points): 37 s on 16 vCPUs (AMD EPYC).", "Our DFT code, r²SCAN single point with band energies, 2 runs (16 atoms, bands at 4 k-points): 30 s (54 k-points) and 61 s (72 k-points) on 4 vCPUs (AMD EPYC).", "Our DFT code, HSE06 single point (16 atoms, 54 k-points): 2.6 min on 32 vCPUs (AMD EPYC).", "Our DFT code, r²SCAN DFPT Γ-point phonons, permittivity and Born charges with their ground state (16 atoms, 96 k-points, further k-points of its own for the field's response): 5.2 min on 16 vCPUs (AMD EPYC).", "pydefect, finite-size charge corrections, 16 runs: 2 to 3 s each on 4 vCPUs (AMD EPYC), summing to 37 s.", "Its runs, timed or not, include those on the perfect crystal, and any on an element, but not those behind its hull of competing phases."]}}